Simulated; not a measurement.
{"property": "capture of carriers at a defect's level", "host": "Hf₀.₅Zr₀.₅O₂ in hafnia's polar orthorhombic form, with Hf and Zr in alternate (001) planes", "formula": "HfZrO4", "space_group": "Pc", "defect": "F on a site of O next to W on a site of Hf", "symbol": "F_O–W_Hf", "level": "(+2/+1)", "lies_on": "site 2 of O's 4 kinds (2 Hf and 1 Zr at a mean 2.11 Å in the crystal)", "method": "Every value is calculated by DFT, and not measured, in our plane-wave PAW DFT code. Each is under its method's name: the screened hybrid HSE06; DD-r²SCAN, which is r²SCAN with a share of 1/ε∞ = 0.205 of unscreened exact exchange; the middle-range hybrid HISS; or plain r²SCAN, whose gap is too narrow. The cell has 144 sites, on r²SCAN's lattice, with one mean-value k-point and smooth cutoffs centred on 510 eV (HSE06 and HISS) and 570 eV (DD-r²SCAN and r²SCAN). Each charge's start came from a search of many sites, shapes and spins in r²SCAN and HSE06, on an earlier build. HSE06 relaxed those starts. To find two states that a downhill path joins, one charge's structure is then given the other charge and relaxed. Each method relaxed both states at those spins, and followed each along the line through the minima, with closed shells kept unpolarised. Lower electronic states were searched for at both minima's structures, and not at the other points. The points take a looser SCF tolerance than the default, which moved a test's energy by under 0.2 meV. Where the carrier leaves its orbital on the defect, the difference of the two curves is extended as a straight line. Levels have Kumagai and Oba's correction (Phys. Rev. B 89, 195205), and count from that method's own band edges. The ions beyond the cell are added, as a second vibration that a point charge displaces, to the relaxation energies, Huang–Rhys factors, light, barriers and cross-sections. Cross-sections follow Alkauskas, Yan and Van de Walle (Phys. Rev. B 90, 075202), on each method's anharmonic curves. All take HSE06's electron–phonon coupling with the bands within 26 meV of the edge, uncorrected for the cell's charge, and a point charge's Sommerfeld factor at HSE06's harmonic mean mass. That analysis is by our own code. There is no spin–orbit coupling, dispersion term, vibrational entropy or narrowing of the gap by vibrations.", "lab_check": {"result": "This kind missed most of the marks that were set before it was compared with measurements. Only its levels passed. The figures are HSE06's, mostly for Si, Ge and GaN, and no gate oxide or silicon nitride was checked.", "levels": "Passed in HSE06 and DD-r²SCAN, and missed in the other two. 55 of 57 were found, and missed by 0.13 eV on average (10% of the gap), and by up to 0.67. DD-r²SCAN's missed by 0.13, HISS's by 0.18 and r²SCAN's by 0.28. Differences within a host missed by 0.14 eV, which is 90% of their mean size, though those over 0.2 eV had the right sign in 93% of pairs. The only three in oxides (Ga₂O₃ and ZnO) were all about 0.4 eV too shallow (34 to 71% of their depth). HSE06's gaps of GaN and AlN are 8% too narrow, and the other hybrids' 5 to 16% too wide. Oxides' gaps may be further off.", "relaxation_energies": "Missed. 20 were too large by 0.17 eV on average (53% of the measured mean), as an offset and not a factor, and the other hybrids' were larger still. In GaN about 0.07 eV of that comes from how the measured ones are defined. Changes within a host were good to 28%, and those over 0.1 eV had the right sign in 96% of pairs. Ten phonon energies were 37% too low, largely as they leave out the ions beyond the cell.", "light": "Missed. All 16 energies were too low, by 0.45 eV on average (17%; DD-r²SCAN's missed by 12% and HISS's by 11%) and by up to 1.3 in ZnO, though changes over 0.2 eV within a host all had the right sign. Ten widths in GaN were within 11% on average, but their order was unreliable.", "cross_sections": "Missed badly. 30 of 44 got a value. The 16 that release under three times their relaxation energy were off by a median factor of 10, and by up to 10⁵. The other 14 were off by a median factor of about 6,000, and by up to 10¹⁰ or more, nearly all too low, as were all 7 at attractive centres.", "barriers": "Missed. The cross-sections' own had a value for only 11, which missed by 0.02 eV on average, or as much as their size. Of the 16 classical barriers on the curves, 8 were under 0.1 eV, and the rest were 0.12 to 2.3 eV. So a high barrier or a small cross-section here doesn't show that the real capture is slow."}, "known_error": "A random sample, of 69 levels of 25 defects, was repeated in HSE06 in a cell about twice as large, at one k-point. In gaps over 2 eV the levels moved by 0.3% of the gap on average, the relaxation energies by 1.5% of their mean and the barriers by 5% of theirs. In narrower gaps those were 1.3%, 7% and 27%, the last mostly in a few cases. Cross-sections typically moved under twofold, but at worst by over 10⁵ (in Ge). By the later, fuller set of those repeats, about one in nine distances between the minima, and one in seven Huang–Rhys factors, moved by 10% or more. Searching 26 crossings in all coordinates changed their barriers by about 20% of their mean, and lowered 5 by over 0.1 eV. In a small cell, VASP's HSE06 repeated 172 sums of the two relaxation energies to 0.3% of their mean in the wider gaps, and to 0.5% in the narrower. In one more it ended in another electronic state, and was 55% higher. A barrier that rests on an extended curve is rough. Searching 61 defects again, with three times the random moves, found a lower state at 7 of their 183 stable charges (4%).", "definitions": "Q is the mass-weighted distance along the straight line from the higher charge's minimum (x = 0) to the lower's (x = 1). A charge's relaxation energy is its energy at the other's structure above its own minimum. Its phonon energy is from the cell's curvature along Q about that minimum, and its Huang–Rhys factor counts the phonons in its relaxation. A barrier on the curves is the least classical energy at which the two states meet, with the carrier at its band's edge. Tunnelling or a crossing off the line can make a real activation energy far lower, and a repulsive centre's field adds to it. Marcus's is (released − λ)²/4λ, for the mean relaxation energy λ, where the two are within twofold. A capture is inverted if it releases more than the final charge's relaxation energy. Light's energies are vertical ones, between the level and that band's edge. They're given where they lie in the gap and both charges keep the carrier on the defect, and don't show that it glows. A width is at half height, for a Gaussian. It takes one vibration along the line for all those in the cell, and so is narrower than they would give wherever soft and stiff ones both take part. A cross-section is for direct capture by many phonons alone, into one final structure, and is the coefficient over √(3kT/m), with the density-of-states mass. It leaves out capture through excited or hydrogen-like states, other vibrations, Auger capture and light, so a real one can be far larger. The carrier is taken to be in its band, though many oxides trap holes by themselves. A host's atom between the sites, with an empty site beside it, has sometimes just swung aside by about 1 Å, with its bonds whole. A small v is a vacancy.", "notes_with_values_in_HSE06_unless_they_name_another_method": ["In this host HSE06 traps a hole with no defect, about 0.35 eV from its band's edge. So a defect binds one only by as much as its level is deeper than that.", "Some of these results are doubtful; see the notes after them."], "band_gap_eV": {"HSE06": 5.62, "DD-r²SCAN": 6.33, "HISS": 6.49, "r²SCAN": 4.47}, "level_above_valence_band_eV": {"HSE06": 2.99, "DD-r²SCAN": 3.22, "HISS": 3.4, "r²SCAN": 2.32}, "distance_between_the_minima_u½Å": {"HSE06": 1.54, "DD-r²SCAN": 1.55, "HISS": 1.56, "r²SCAN": 1.46}, "longest_move_of_an_atom_Å": {"HSE06": 0.12, "DD-r²SCAN": 0.12, "HISS": 0.12, "r²SCAN": 0.11}, "part_of_each_relaxation_energy_from_ions_beyond_the_cell_eV": 0.29, "states": [{"charge": 2, "net_spin_μB": 1, "structure_in_HSE06": "One F lies on a 3-fold site of O, with 1 W at 2.12 Å, 1 Hf at 2.32 Å, 1 Zr at 2.37 Å and 8 O at 2.53 to 2.88 Å. One W lies on a 7-fold site of Hf, with 6 O at 1.94 to 2.15 Å and 1 F at 2.12 Å. Those two atoms are 2.12 Å apart.", "relaxation_energy_eV": {"HSE06": 0.94, "DD-r²SCAN": 0.97, "HISS": 1.01, "r²SCAN": 0.86}, "phonon_energy_meV": {"HSE06": 49, "DD-r²SCAN": 50, "HISS": 51, "r²SCAN": 48}, "Huang_Rhys_factor": {"HSE06": 17.0, "DD-r²SCAN": 17.0, "HISS": 18.0, "r²SCAN": 15.0}}, {"charge": 1, "net_spin_μB": 2, "structure_in_HSE06": "One F lies on a 3-fold site of O, with 1 W at 2.14 Å, 1 Hf at 2.29 Å, 1 Zr at 2.31 Å and 8 O at 2.51 to 2.86 Å. One W lies on a 7-fold site of Hf, with 6 O at 2.02 to 2.21 Å and 1 F at 2.14 Å. Those two atoms are 2.14 Å apart.", "relaxation_energy_eV": {"HSE06": 0.94, "DD-r²SCAN": 0.97, "HISS": 1.03, "r²SCAN": 0.84}, "phonon_energy_meV": {"HSE06": 48, "DD-r²SCAN": 49, "HISS": 50, "r²SCAN": 47}, "Huang_Rhys_factor": {"HSE06": 17.0, "DD-r²SCAN": 18.0, "HISS": 18.0, "r²SCAN": 15.0}}], "electron_capture": {"reaction": "F_O–W_Hf(+2) + e⁻ → F_O–W_Hf(+1)", "centre": "attractive", "energy_released_eV": {"HSE06": 2.62, "DD-r²SCAN": 3.11, "HISS": 3.1, "r²SCAN": 2.15}, "Marcus's_barrier_eV": {"HSE06": 0.76, "DD-r²SCAN": 1.17, "HISS": 1.05, "r²SCAN": 0.5}, "emitted_light_eV": {"HSE06": 1.69, "DD-r²SCAN": 2.13, "HISS": 2.07, "r²SCAN": 1.31}, "its_width_at_0_K_eV": {"HSE06": 0.55, "DD-r²SCAN": 0.56, "HISS": 0.58, "r²SCAN": 0.52}, "absorbed_light_that_frees_the_carrier_eV": {"HSE06": 3.56, "DD-r²SCAN": 4.08, "HISS": 4.11, "r²SCAN": 3.01}, "doubts_on_the_cross_section": "The coupling is that of one of several orbitals of nearly the same energy, so the carrier's own may differ. An attractive centre often captures much faster through its hydrogen-like states.", "direct_multiphonon_cross_section_at_300_K_cm²": {"HSE06": 2.8e-21, "DD-r²SCAN": 3.1e-24, "HISS": 3.2e-23, "r²SCAN": 2.3e-19}, "its_range_among_the_hybrids_in_decades": 3.0, "in_HSE06": {"coupling_eV_per_u½Å": 0.0077, "coupling_taken_at": "F_O–W_Hf(+1)", "Sommerfeld_factor_at_300_K": 18.0, "coefficient_at_300_K_cm³_per_s": 2.5e-14, "cross_section_cm²": {"150 K": 1.2e-21, "450 K": 1.4e-20}, "its_activation_energy_near_300_K_eV": 0.08}}, "hole_capture": {"reaction": "F_O–W_Hf(+1) + h⁺ → F_O–W_Hf(+2)", "centre": "repulsive", "energy_released_eV": {"HSE06": 2.99, "DD-r²SCAN": 3.22, "HISS": 3.4, "r²SCAN": 2.32}, "barrier_rests_on_an_extended_curve_in": "HSE06, DD-r²SCAN, HISS and r²SCAN", "Marcus's_barrier_eV": {"HSE06": 1.12, "DD-r²SCAN": 1.31, "HISS": 1.38, "r²SCAN": 0.63}, "emitted_light_eV": {"HSE06": 2.05, "DD-r²SCAN": 2.25, "HISS": 2.39, "r²SCAN": 1.46}, "its_width_at_0_K_eV": {"HSE06": 0.55, "DD-r²SCAN": 0.56, "r²SCAN": 0.53}, "absorbed_light_that_frees_the_carrier_eV": {"HSE06": 3.93, "DD-r²SCAN": 4.2, "HISS": 4.43, "r²SCAN": 3.16}, "doubts_on_the_cross_section": "In HSE06 the capture releases over three times its relaxation energy, where one vibration gives far too little, and other routes usually take over.", "direct_multiphonon_cross_section_at_300_K_cm²": {"HSE06": "under 1e-24", "DD-r²SCAN": "under 1e-24", "HISS": "under 1e-24", "r²SCAN": 2.3e-23}, "in_HSE06": {"coupling_eV_per_u½Å": 0.0054, "coupling_taken_at": "F_O–W_Hf(+2)", "Sommerfeld_factor_at_300_K": 0.016}}, "agreement_between_methods": {"the_level_lies": {"in the gap's upper half": "HSE06, DD-r²SCAN, HISS and r²SCAN"}, "the_lower_barrier_on_the_curves_is": {"the electron's": "HSE06, HISS and r²SCAN", "neither, within 0.05 eV or both too high": "DD-r²SCAN"}, "the_electron's_capture_is": {"inverted": "HSE06, DD-r²SCAN, HISS and r²SCAN"}, "the_hole's_capture_is": {"inverted": "HSE06, DD-r²SCAN, HISS and r²SCAN"}, "range_of_λ_among_the_hybrids_as_percent_of_its_mean": 8}, "atoms_in_HSE06": {"orbital_that_takes_the_carrier": "By Löwdin's projections at x = 0.5 and one k-point, which can make like atoms differ, it has 71% on W1 (mostly d), and 1% on the half of the atoms that is furthest from the defect.", "bonds_and_near_distances_that_change_most_Å_from_+2_to_+1": ["Zr4–O3 2.397 → 2.282", "O2–W1 1.977 → 2.070", "Zr2–O1 2.299 → 2.206", "O1–W1 1.937 → 2.018", "O2–Zr3 2.338 → 2.259", "O3–W1 1.997 → 2.070"], "columns": "atom | place at x = 0, in Å from the defect's middle | move to x = 1, in Å | moments at x = 0 and 1, in μB | Bader charges likewise", "nearest_atoms": ["F1 | -0.47 0.88 -0.36 | -0.04 0.02 -0.06 | 0.02 0.04 | -0.80 -0.81", "W1 | 0.47 -0.88 0.36 | -0.02 0.03 0.00 | 0.77 1.54 | 2.92 2.52", "O1 | 0.86 0.27 1.88 | 0.02 -0.01 0.11 | 0.01 0.03 | -1.28 -1.32", "O2 | 1.38 -2.09 -0.91 | 0.06 -0.01 -0.05 | 0.02 0.05 | -1.30 -1.34", "O5 | 2.01 0.26 -0.42 | 0.03 0.01 -0.01 | 0.04 0.05 | -1.32 -1.34", "Hf1 | -2.36 2.02 0.34 | 0.00 0.00 -0.01 | 0.00 0.00 | 2.79 2.79", "Zr1 | 0.08 2.04 -2.35 | -0.01 -0.01 0.00 | 0.00 0.01 | 2.75 2.74", "O7 | -1.23 3.21 -0.99 | -0.01 0.02 0.00 | 0.00 0.00 | -1.39 -1.39", "O8 | -3.11 0.32 -0.45 | -0.01 0.00 0.00 | 0.00 0.00 | -1.37 -1.37", "O9 | -1.74 0.97 2.07 | 0.00 0.00 -0.01 | 0.00 0.00 | -1.36 -1.36", "Zr2 | 2.71 -0.71 2.83 | -0.03 0.00 -0.01 | 0.01 0.01 | 2.75 2.74", "Zr3 | 2.67 -0.68 -2.25 | -0.01 -0.02 0.01 | 0.01 0.02 | 2.75 2.75", "Zr4 | -2.61 -0.69 2.85 | 0.01 -0.02 -0.02 | 0.00 0.01 | 2.75 2.75"]}, "curves_in_HSE06": {"columns": "x | Q in u½Å | the cell's energy in eV above its own minimum, of F_O–W_Hf(+2) | of F_O–W_Hf(+1). Brackets mark a point that the curve leaves out, as one charge's electrons are changing their state there or before it, and a dash one that wasn't obtained.", "points": ["-1.89 | -2.92 | 2.609 | –", "-1.40 | -2.17 | 1.408 | (3.686)", "-0.93 | -1.44 | 0.607 | 2.425", "-0.46 | -0.71 | 0.144 | 1.388", "0.00 | 0.00 | 0.000 | 0.652", "0.25 | 0.39 | 0.042 | 0.366", "0.50 | 0.77 | 0.166 | 0.162", "0.75 | 1.16 | 0.371 | 0.040", "1.00 | 1.54 | 0.654 | 0.000", "1.46 | 2.26 | (1.312) | 0.139", "1.97 | 3.03 | – | 0.598", "2.48 | 3.83 | – | 1.399", "3.02 | 4.66 | – | 2.600"]}, "host_crystal": {"primitive_cell_Å": ["0.0000 5.0511 0.0000", "-0.0077 0.0000 5.0781", "5.2654 0.0000 -0.0080"], "supercell_matrix": [[-2, 1, -1], [1, -2, -1], [-1, -2, 1]], "nearest_image_Å": 12.5, "means_over_directions_in_r²SCAN": {"optical_permittivity": 4.88, "static_permittivity": 23.6, "mean_longitudinal_optical_phonon_meV": 83}, "masses_of_one_band_and_valley_in_HSE06": {"electron": {"density_of_states": 1.8, "harmonic_mean": 1.8}, "hole": {"density_of_states": 2.5, "harmonic_mean": 1.7}}}, "notes_on_the_results": {"notes_with_values_in_HSE06_unless_they_name_another_method": ["This F_O–W_Hf(+2) lies 0.22 eV above the lowest that was found at that charge, and so is metastable. The level between the two charges' lowest states is at 3.21 eV from the valence band's edge.", "In the search for starts this pair at +2 lay above its separated parts at every Fermi level, so there it isn't bound, and would last only while they can't move.", "In HISS the carrier changes its orbital on the defect between the minima. The curves keep to one orbital, so barriers beyond that change are less sure."]}, "run_times": ["HSE06 relaxation and search for lower electronic states in our DFT code, 4 runs (144 atoms): 38 to 80 s each on one H100.", "HSE06 in our DFT code: both charges' relaxations, the points of both curves, and the searches for lower electronic states (144 atoms): 345 s on one H100.", "HSE06 relaxation of the perfect supercell, and band edges in the primitive cell, in our DFT code (144 atoms): 24 s on one H200.", "HSE06 electron–phonon couplings with the band edges in our DFT code (144 atoms): 207 s on one H100.", "DD-r²SCAN in our DFT code: both charges' relaxations, the points of both curves, and the searches for lower electronic states (144 atoms): 391 s on one H100.", "DD-r²SCAN relaxation of the perfect supercell, and band edges in the primitive cell, in our DFT code (144 atoms): 31 s on one H200.", "HISS in our DFT code: both charges' relaxations, the points of both curves, and the searches for lower electronic states (144 atoms): 500 s on one H100.", "HISS relaxation of the perfect supercell, and band edges in the primitive cell, in our DFT code (144 atoms): 34 s on one H200.", "r²SCAN in our DFT code: both charges' relaxations, the points of both curves, and the searches for lower electronic states (144 atoms): 1,372 s on 32 vCPUs (Intel Xeon 6975P-C).", "r²SCAN relaxation of the perfect supercell, and band edges in the primitive cell, in our DFT code (144 atoms): 30 s on 32 vCPUs (AMD EPYC)."]}